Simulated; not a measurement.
{"formula": "CaAg2Zn2", "space_group": "I4/mmm", "property": "Bader charges", "method": {"name": "r²SCAN, with Bader's analysis of the density", "program": "our DFT code", "known_error": "In our tests on over 100 crystals, our DFT code's and VASP's mean charges of an element differed by 0.01 e in the median, and by about 0.3 e at most, in perchlorates, where our DFT code's match a calculation with all the electrons."}, "notes": ["A Bader charge is not an oxidation state: in a salt it's usually smaller, and in an alloy it also counts how the atoms share the space.", "Our own script averages the atoms' charges, and gives any maximum of the density on a bond between two like atoms of a non-metal or metalloid to those atoms.", "Electrons between the atoms, as in an electride, count as an atom's unless the density has a maximum there."], "values": {"mean_charges_e": {"Ca": 1.43, "Ag": -0.48, "Zn": -0.23}, "mean_basin_volumes_Å3": {"Ca": 15.0, "Ag": 22.9, "Zn": 19.6}}, "structure": {"cell": {"a": 4.249, "c": 11.087}, "sites": [["Ca", "2a", 0, 0, 0], ["Ag", "4d", 0, 0.5, 0.25], ["Zn", "4e", 0, 0, 0.3901]], "relaxed_in": "r²SCAN", "starting_structure": "a calculated one from the Alexandria database"}, "ground_state": {"method": "r²SCAN", "program": "our DFT code", "energy_above_hull_meV_per_atom": 44, "magnetic_order": "none"}, "run_times": {"this_property": ["Our DFT code, r²SCAN single point with Bader charges (5 atoms, 864 k-points): 13 s on 4 vCPUs (AMD EPYC)."]}}